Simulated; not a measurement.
{"formula": "PbTaSe2", "space_group": "P-6m2", "property": "orbital make-up of the electronic states", "method": {"name": "r²SCAN, with Löwdin's projections of the states", "program": "our DFT code", "known_error": "In our tests on 61 crystals, our DFT code and VASP agreed within 0.05 eV on a centre and 1 point on a share nine times in ten, but another choice of orbitals often changes a share by 10 to 60% of itself, and typically moves a centre by 0.1 eV, or by 0.3 for an early metal's d and 0.7 for a metal's p."}, "notes": ["Our DFT code projects the states on free atoms' orbitals, made orthogonal by Löwdin's method, and our own script averages over energy, so counts and shares are approximate.", "A shell's centre is the mean energy of the middle 80% of its filled states, over all its element's atoms, and its marks are the means around their 10% and 90% points. Its count includes its share of the bonds, so a formally empty shell has one too.", "Energies are from the Fermi level, and states are counted down to −17 eV. A shell may have gaps between its marks, so its centre is a mean and needn't be a level. Weight in a distant band can pull a mark far out, and the centre too.", "Densities of states are of both spins, and are converged to about 5%, except beside narrow peaks and in dips. Those at the Fermi level are averaged over about 0.1 eV, so beside a steep edge they take in its tail.", "The rest of the states lies in shells that aren't named, such as most elements' outer s, or in no orbital, as between the atoms. Most metals' empty p shells aren't projected on, so their neighbours' counts and shares take in part of that weight.", "These states are calculated without spin–orbit coupling, which would split Pb 6p, Se 4p and Ta 5d."], "caution": "The crystal's structure or ground state is in some doubt; see the notes after the results.", "structure": {"cell": {"a": 3.471, "c": 8.982}, "sites": [["Pb", "1a", 0, 0, 0], ["Ta", "1b", 0, 0, 0.5], ["Se", "2h", "1/3", "2/3", 0.3157]], "relaxed_in": "r²SCAN", "starting_structure": "a calculated one from the Open Quantum Materials Database"}, "values": {"filled_shells": {"Pb 6s": {"electrons_per_atom": 1.9, "centre_eV": -8.44, "lower_mark_eV": -10.3, "upper_mark_eV": -4.5}, "Pb 6p": {"electrons_per_atom": 1.8, "centre_eV": null, "lower_mark_eV": null, "upper_mark_eV": -0.4}, "Ta 5d": {"electrons_per_atom": 4.0, "centre_eV": -2.83, "lower_mark_eV": null, "upper_mark_eV": -0.3}, "Se 4p": {"electrons_per_atom": 4.4, "centre_eV": -3.72, "lower_mark_eV": -5.8, "upper_mark_eV": -1.8}}, "states_at_the_fermi_level_per_eV_per_atom": 0.38, "mean_states_per_eV_per_atom_in_ranges_from_the_fermi_level": {"−1.5 to 0 eV": 0.44, "−0.3 to 0 eV": 0.56, "0 to 0.3 eV": 0.23, "0 to 1.5 eV": 0.38}, "shares_at_the_fermi_level_percent": {"Ta 5d": 50, "Pb 6p": 26, "Se 4p": 15, "Pb 6s": 3, "the rest": 6}, "states_at_the_fermi_level_per_eV_per_atom_of_its_element": {"Pb 6s": 0.043, "Pb 6p": 0.4, "Ta 5d": 0.76, "Se 4p": 0.11}}, "ground_state": {"method": "r²SCAN", "program": "our DFT code", "energy_above_hull_meV_per_atom": 73, "magnetic_order": "none"}, "notes_on_the_results": {"notes": ["Part of Pb 6p lies far down, among the s bands, which pull its lower mark down to −10.0 eV, and can pull its centre too, which comes out at −3.18 eV, so neither is given as a value.", "Part of Ta 5d lies far down, among the s bands, which pull its lower mark down to −8.6 eV, so that isn't given as a value.", "Within 1.5 eV of the Fermi level the density of states, per eV and atom and averaged over about 0.1 eV, is highest (0.84) at +1.40 eV. Within 1.5 eV of the Fermi level it is lowest (0.18) at +0.20 eV.", "The remaining notes are on the crystal's structure and ground state.", "The crystal lies 73 meV per atom above another structure of this formula, one built by analogy with a form of PbTaS₂, in space group P6_3/mmc.", "Another structure of this formula, a measured one (COD 1537921) in space group P-6m2 too but with its atoms arranged differently, lies 72 meV per atom below the crystal."]}, "run_times": {"this_property": ["Our DFT code, r²SCAN single point with density of states (4 atoms, 576 k-points, 3,872-point k-mesh for the density of states): 26 s on 4 vCPUs (AMD EPYC)."]}}